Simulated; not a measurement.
{"material": "amorphous SiO₂/largely crystalline HfO₂ with an oxide layer of 75% W and 25% Nb", "family": "dipole layers between amorphous silica and largely crystalline hafnia", "design": {"dopant": "W", "codopant": "Nb", "share": 25}, "added_cations_1e14_per_cm2": {"Nb": 1.81, "W": 5.44}, "method": "Learned potentials made this structure. NEP89 quenched the two films, and PET-MAD relaxed them, and then, with every mass set to 25 u, melted the middle of the stack at 5000 K, held it at 3200 K for 4.5 ps, cooled it to 1400 K in 9 ps and then to 100 K, and relaxed it. r²SCAN at 500 eV (PAW, Γ point, dipole correction) then relaxed it for up to 12 steps, towards 0.12 eV/Å. Atoms tagged 0 stayed where the potentials put them, and those tagged 2 moved as one body. The undoped stacks' and crystalline oxides' values were calculated beforehand in the DFT code, with the same PAW files. A threshold shift is the vacuum step of a blank, which is the same stack with a layer of HfO₂, less this stack's.", "check_against_measurements": "This method missed its check: for six elements, differences between mean shifts were 0.32 V off, where 0.25 was allowed and predicting no change gives 0.44. That supports a large change's direction, and not its size. The other quantities are unchecked. No measured shift was compared for Nb. No measured shift was compared for W.", "limits": "There is no silicon channel, gate metal or fixed charge, and the layer was put at the interface by hand. The potentials have no explicit long-range electrostatics. PET-MAD's energies favour large dipoles more than r²SCAN's do, so it probably exaggerates differences between layers. The slab's free faces can set its gap. The melt's height is fixed by an assumed volume for each oxide, which the added thickness mostly repeats.", "note": "This is one small glass. Its step scatters from glass to glass by 0.6 to 1.2 V, depending on the layer, so only the mean of many is a prediction. A state's shares are as the DFT code divides it among the atoms, and another division would give other shares.", "zero_of_the_shifts": "The blank only adds HfO₂ to HfO₂, which should shift nothing, yet its vacuum step lies 0.26 ± 0.05 V from that of the stack with no layer, for an unknown cause. So the zero of these shifts is unsure by about that much, and those from the blank were mostly more negative than the measured ones. This layer's mean shift is negative from the blank and positive from the stack with no layer, so the calculation doesn't show which way it moves a threshold.", "threshold_shift_of_all_cells_V": {"mean": -0.154, "standard_error": 0.077, "cells": 127, "mean_from_the_stack_with_no_layer": 0.11}, "r2SCAN": {"vacuum_step_hafnia_less_silica_eV": -0.99, "slab_gap_eV": 3.055, "highest_filled_state_shares": {"Si": 0.0, "O": 0.95, "Hf": 0.05, "Nb": 0.0, "W": 0.0}, "lowest_empty_state_shares": {"Si": 0.01, "O": 0.39, "Hf": 0.04, "Nb": 0.08, "W": 0.48}, "threshold_shift_V": -0.851, "largest_force_left_eV_per_angstrom": 0.481, "dopants": {"Nb": {"effective_coordination_number": 4.72, "oxygen_bond_angstrom": 1.922, "share_of_its_oxygens_on_Si": 0.11, "share_of_its_oxygens_on_Hf": 0.67}, "W": {"effective_coordination_number": 4.32, "oxygen_bond_angstrom": 1.824, "share_of_its_oxygens_on_Si": 0.15, "share_of_its_oxygens_on_Hf": 0.67}}, "Si_O_Si_bridges": 45, "oxygens_on_one_Si": 6, "O_O_bonds": 0}, "structure_from_the_learned_potentials": {"cell_angstrom": [10.5, 10.5, 31.0], "elements": "Si O O O O Si Si O O O Si O Si O O Si Si O Si Si O O O O O O O Si O O Si O O O O O O O Si O Si Si O O Si O Si O O O O Si O O O O Si O O O Si O O Si O O Si O O Si Si Si O O O O Hf O O Hf Hf O O O O O Hf O O O O O Hf O O O Hf O O O O O O Hf O O Hf Hf Hf O O O O O Hf O O Hf Hf Hf O O Hf O O Hf O O O O Hf Hf O O Hf O Hf O Hf Hf O Hf Hf O O O O O O Nb W O O Nb O O W O O O W O O W O O W O O O O O W O O", "tags": "1111101001001000110101010100110100111100100110101001001000011110010110111121112112111211121211222122111121221212211111122222212121221122221222221111111111111111111111111111111", "positions_angstrom": [[7.38, 4.657, 14.578], [6.774, 8.914, 12.241], [2.616, 8.374, 11.416], [8.731, 10.188, 12.622], [8.039, 4.942, 13.139], [1.683, 9.349, 6.157], [9.092, 7.02, 9.807], [3.358, 4.165, 8.752], [4.925, 0.256, 5.914], [8.549, 8.471, 10.366], [9.61, 0.079, 6.341], [5.833, 0.377, 8.381], [3.303, 2.035, 11.634], [0.012, 7.313, 9.033], [5.95, 8.423, 5.585], [5.747, 9.278, 8.651], [8.509, 1.891, 10.272], [2.228, 3.179, 12.005], [7.364, 8.308, 6.429], [5.066, 2.615, 13.995], [2.105, 6.207, 8.0], [10.478, 4.326, 12.373], [8.967, 1.576, 6.163], [8.421, 3.695, 15.407], [4.511, 8.769, 7.706], [5.3, 9.008, 10.24], [7.072, 8.589, 8.012], [4.584, 9.181, 6.111], [9.916, 1.433, 11.07], [2.774, 0.549, 11.971], [1.116, 0.447, 8.462], [4.637, 2.42, 12.458], [8.209, 4.13, 6.853], [3.106, 8.949, 5.434], [8.024, 7.876, 17.211], [2.335, 5.839, 12.448], [6.038, 1.28, 14.203], [3.742, 2.731, 14.925], [8.014, 2.541, 7.085], [8.266, 6.064, 8.753], [7.927, 9.622, 11.356], [0.682, 6.831, 7.628], [0.907, 7.991, 6.55], [0.569, 9.718, 12.143], [5.246, 8.681, 11.898], [1.533, 2.036, 8.447], [10.112, 0.493, 12.452], [8.243, 2.182, 8.657], [1.413, 4.997, 10.238], [2.145, 10.183, 7.468], [6.48, 2.259, 6.677], [1.918, 9.829, 11.323], [10.131, 0.107, 7.898], [10.202, 5.732, 6.972], [7.592, 0.524, 10.529], [7.892, 6.78, 6.26], [8.597, 5.654, 7.204], [3.987, 2.076, 7.487], [8.492, 9.428, 6.021], [9.132, 6.033, 11.081], [1.461, 4.579, 11.808], [3.674, 6.371, 10.171], [8.298, 3.374, 11.0], [5.31, 1.259, 7.118], [0.48, 10.253, 5.463], [3.64, 1.988, 10.069], [3.064, 2.584, 8.685], [1.483, 10.246, 9.845], [4.741, 7.167, 12.246], [2.675, 5.5, 9.32], [3.266, 6.903, 11.643], [8.959, 4.624, 11.856], [4.099, 0.101, 19.245], [7.08, 5.988, 15.444], [1.954, 9.294, 23.753], [1.782, 5.443, 19.66], [3.233, 6.686, 17.818], [8.566, 8.272, 21.08], [8.953, 9.294, 23.751], [0.189, 9.525, 19.864], [2.219, 6.498, 21.419], [3.704, 8.968, 25.565], [2.956, 8.642, 18.317], [0.286, 5.7, 21.843], [5.947, 9.089, 15.276], [1.95, 1.321, 23.551], [5.346, 1.424, 18.65], [9.138, 4.736, 20.142], [3.786, 5.052, 21.982], [5.453, 4.042, 23.751], [3.789, 7.675, 22.034], [8.954, 4.046, 23.755], [3.684, 8.94, 20.379], [7.092, 0.152, 21.852], [3.703, 1.275, 25.506], [0.202, 6.527, 25.516], [3.705, 10.407, 24.035], [1.664, 8.261, 20.669], [7.204, 6.526, 25.511], [1.955, 4.046, 23.75], [6.515, 4.589, 17.555], [5.452, 4.726, 20.268], [3.457, 10.372, 21.846], [5.007, 3.278, 21.559], [0.206, 3.716, 25.564], [1.576, 0.491, 19.591], [5.453, 7.821, 25.141], [0.202, 10.409, 24.036], [2.493, 0.093, 17.808], [7.202, 3.716, 25.566], [4.409, 9.438, 13.144], [0.203, 8.969, 25.564], [8.951, 1.322, 23.554], [3.53, 2.424, 20.858], [5.336, 6.526, 21.327], [6.524, 10.302, 19.035], [1.959, 9.515, 14.689], [7.249, 4.269, 19.346], [8.923, 6.385, 21.407], [8.953, 7.822, 25.142], [8.955, 6.573, 23.557], [3.705, 6.526, 25.513], [5.453, 2.57, 25.141], [5.451, 1.321, 23.555], [0.203, 1.276, 25.508], [1.941, 1.203, 21.469], [7.202, 8.967, 25.566], [1.308, 6.773, 17.146], [5.451, 6.569, 23.558], [7.312, 6.322, 19.2], [8.954, 2.57, 25.14], [1.952, 7.823, 25.145], [3.874, 6.805, 19.79], [0.565, 9.737, 17.634], [0.204, 5.161, 24.042], [5.454, 9.292, 23.749], [3.704, 5.159, 24.04], [7.204, 1.275, 25.512], [0.159, 10.419, 15.591], [7.204, 5.158, 24.039], [1.952, 6.573, 23.56], [1.954, 2.571, 25.137], [7.205, 10.409, 24.038], [3.703, 3.717, 25.565], [5.886, 8.405, 20.661], [0.024, 1.064, 13.878], [6.385, 1.142, 16.91], [10.122, 8.344, 15.692], [5.992, 3.877, 14.302], [0.466, 4.156, 19.887], [10.104, 7.328, 17.196], [0.383, 10.422, 21.799], [3.952, 10.284, 16.211], [2.574, 3.099, 16.396], [0.626, 3.35, 18.225], [6.306, 2.468, 20.096], [9.666, 3.313, 16.742], [3.549, 7.525, 15.617], [7.19, 5.529, 21.918], [9.74, 1.599, 16.514], [3.681, 9.115, 14.89], [8.926, 10.421, 19.741], [0.806, 3.705, 15.818], [6.907, 6.458, 17.302], [9.371, 5.653, 17.054], [1.693, 1.198, 16.276], [7.411, 9.67, 20.46], [5.272, 7.087, 17.425], [10.034, 7.694, 18.999], [3.175, 4.724, 17.035], [8.448, 10.366, 15.356], [8.553, 3.172, 18.17], [6.736, 0.145, 15.463], [3.575, 2.084, 17.758], [0.83, 2.929, 21.15]]}, "structure_after_r2SCAN": {"cell_angstrom": [10.5, 10.5, 31.0], "elements": "Si O O O O Si Si O O O Si O Si O O Si Si O Si Si O O O O O O O Si O O Si O O O O O O O Si O Si Si O O Si O Si O O O O Si O O O O Si O O O Si O O Si O O Si O O Si Si Si O O O O Hf O O Hf Hf O O O O O Hf O O O O O Hf O O O Hf O O O O O O Hf O O Hf Hf Hf O O O O O Hf O O Hf Hf Hf O O Hf O O Hf O O O O Hf Hf O O Hf O Hf O Hf Hf O Hf Hf O O O O O O Nb W O O Nb O O W O O O W O O W O O W O O O O O W O O", "tags": "1111101001001000110101010100110100111100100110101001001000011110010110111121112112111211121211222122111121221212211111122222212121221122221222221111111111111111111111111111111", "positions_angstrom": [[7.54, 4.832, 14.523], [6.916, 8.787, 12.176], [2.699, 8.441, 11.432], [8.805, 10.22, 12.615], [8.105, 5.021, 13.044], [1.683, 9.349, 6.157], [9.108, 7.019, 9.796], [3.358, 4.165, 8.752], [4.925, 0.256, 5.914], [8.632, 8.495, 10.325], [9.61, 0.079, 6.341], [5.833, 0.377, 8.381], [3.429, 2.095, 11.638], [0.012, 7.313, 9.033], [5.95, 8.423, 5.585], [5.747, 9.278, 8.651], [8.531, 1.88, 10.255], [2.365, 3.243, 12.029], [7.364, 8.308, 6.429], [5.288, 2.752, 13.91], [2.105, 6.207, 8.0], [10.547, 4.308, 12.374], [8.967, 1.576, 6.163], [8.654, 3.935, 15.333], [4.511, 8.769, 7.706], [5.35, 8.999, 10.227], [7.072, 8.589, 8.012], [4.584, 9.181, 6.111], [9.968, 1.401, 10.967], [2.874, 0.614, 11.986], [1.116, 0.447, 8.462], [4.81, 2.504, 12.384], [8.209, 4.13, 6.853], [3.106, 8.949, 5.434], [8.39, 8.115, 17.101], [2.368, 5.891, 12.445], [6.314, 1.467, 14.122], [3.962, 2.815, 14.819], [8.014, 2.541, 7.085], [8.266, 6.064, 8.753], [8.016, 9.615, 11.348], [0.682, 6.831, 7.628], [0.907, 7.991, 6.55], [0.66, 9.768, 12.149], [5.378, 8.655, 11.858], [1.533, 2.036, 8.447], [10.176, 0.532, 12.383], [8.243, 2.182, 8.657], [1.434, 4.99, 10.251], [2.145, 10.183, 7.468], [6.48, 2.259, 6.677], [2.011, 9.898, 11.33], [10.131, 0.107, 7.898], [10.202, 5.732, 6.972], [7.619, 0.516, 10.546], [7.892, 6.78, 6.26], [8.597, 5.654, 7.204], [3.987, 2.076, 7.487], [8.492, 9.428, 6.021], [9.233, 6.017, 11.035], [1.529, 4.602, 11.827], [3.665, 6.405, 10.158], [8.368, 3.356, 10.998], [5.31, 1.259, 7.118], [0.48, 10.253, 5.463], [3.679, 2.012, 10.06], [3.064, 2.584, 8.685], [1.544, 10.28, 9.848], [4.783, 7.187, 12.242], [2.675, 5.5, 9.32], [3.301, 6.951, 11.637], [9.048, 4.619, 11.816], [4.52, 0.218, 18.894], [7.335, 6.208, 15.333], [2.423, 9.642, 23.569], [2.078, 5.74, 19.36], [3.573, 6.893, 17.657], [9.227, 8.706, 20.867], [9.422, 9.642, 23.568], [0.501, 9.705, 19.735], [2.651, 6.709, 21.211], [4.174, 9.316, 25.382], [3.244, 8.825, 18.122], [0.753, 6.036, 21.718], [6.201, 9.33, 15.241], [2.419, 1.67, 23.368], [5.476, 1.854, 18.743], [9.607, 5.1, 20.135], [4.215, 5.3, 21.786], [5.922, 4.39, 23.568], [4.242, 7.946, 21.813], [9.423, 4.394, 23.571], [3.998, 9.197, 20.185], [7.645, 0.446, 21.722], [4.172, 1.623, 25.322], [0.672, 6.875, 25.332], [4.174, 10.755, 23.851], [2.053, 8.499, 20.547], [7.673, 6.874, 25.327], [2.424, 4.394, 23.566], [7.13, 4.766, 17.482], [5.908, 5.03, 20.097], [3.885, 10.672, 21.619], [5.494, 3.598, 21.416], [0.675, 4.064, 25.381], [2.014, 0.614, 19.443], [5.922, 8.17, 24.958], [0.672, 10.757, 23.852], [2.803, 0.278, 17.598], [7.671, 4.064, 25.383], [4.646, 9.558, 13.033], [0.672, 9.318, 25.381], [9.42, 1.67, 23.371], [4.204, 2.571, 20.458], [5.809, 6.848, 21.102], [6.88, 10.893, 19.09], [2.236, 9.67, 14.64], [7.793, 4.532, 19.314], [9.423, 6.778, 21.265], [9.422, 8.17, 24.958], [9.424, 6.921, 23.374], [4.174, 6.874, 25.33], [5.922, 2.918, 24.957], [5.92, 1.669, 23.371], [0.672, 1.624, 25.324], [2.356, 1.464, 21.256], [7.671, 9.315, 25.382], [1.675, 7.051, 16.851], [5.92, 6.917, 23.374], [7.738, 6.59, 19.107], [9.423, 2.919, 24.957], [2.422, 8.171, 24.961], [4.256, 7.054, 19.619], [0.852, 9.87, 17.497], [0.673, 5.509, 23.858], [5.924, 9.64, 23.566], [4.174, 5.508, 23.856], [7.673, 1.623, 25.328], [0.376, 10.691, 15.49], [7.673, 5.506, 23.856], [2.421, 6.921, 23.377], [2.423, 2.919, 24.954], [7.674, 10.757, 23.854], [4.172, 4.065, 25.381], [6.414, 8.701, 20.453], [0.132, 1.219, 13.736], [6.467, 1.497, 16.903], [10.372, 8.645, 15.505], [6.141, 4.047, 14.308], [0.792, 4.388, 19.45], [10.502, 7.633, 17.009], [0.806, 10.77, 21.642], [4.247, 10.574, 16.02], [2.847, 3.342, 16.293], [1.325, 3.608, 17.793], [6.86, 2.817, 20.076], [10.095, 3.696, 16.496], [3.928, 7.73, 15.561], [7.66, 5.894, 21.741], [10.055, 1.96, 16.374], [3.965, 9.303, 14.788], [9.338, 10.73, 19.432], [1.112, 3.989, 15.47], [7.315, 6.674, 17.206], [9.794, 5.924, 16.838], [1.924, 1.393, 16.124], [7.844, 10.026, 20.271], [5.652, 7.216, 17.36], [10.472, 7.849, 18.847], [3.536, 4.971, 16.77], [8.632, 10.73, 15.448], [9.487, 3.646, 18.292], [6.904, 0.429, 15.52], [3.784, 2.323, 17.651], [1.404, 3.245, 20.706]]}, "run_times": ["melt and quench of 2 cells with the learned potential PET-MAD, 64 runs (175 atoms): 2,221 to 6,387 s each on 4 vCPUs (AMD EPYC, Intel Xeon).", "r²SCAN relaxation, 128 runs (175 atoms): 112 to 1,471 s each on 16 vCPUs (AMD EPYC, Intel Xeon).", "HSE06 single point, 4 runs (175 atoms): 628 to 1,194 s each on 16 vCPUs (AMD EPYC, Intel Xeon)."]}